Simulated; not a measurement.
{"formula": "Sr2ZnP2", "space_group": "Ibam", "property": "point defect", "of": {"defect": "C on P's site"}, "method": {"name": "HSE06 supercell at one k-point, with the atoms held where r²SCAN+rVV10 left them after a search in PBEsol, and corrected for its size", "program": "VASP 6.6.1, with our DFT code for the band gap and the permittivities, and pydefect 0.10.1 for the correction"}, "notes": ["Charges from +3 to −1 were calculated, in a supercell of 50 atoms whose images lie 11.6 Å apart. There, at one mean-value k-point, away from Γ, VASP relaxed 18 defect structures with PBEsol, and then, with r²SCAN+rVV10, the best at each charge that the defect held. A relaxation stops, often at its first step in the second functional, once it is predicted to gain under 4 meV more in the first or 8 meV in the second, and that gain is counted. One that runs out of steps may have up to 50 meV left. The size correction (after Kumagai and Oba) uses a static permittivity of 14 to 21 by axis."], "caution": "Some of these results are doubtful; see the notes after them.", "values": {"host_band_gap_eV": 1.4, "stable_charges": [2, 0, -1], "transition_levels": [{"charges": "+2/0", "above_valence_band_eV": 0.14, "below_conduction_band_eV": 1.25}, {"charges": "0/-1", "above_valence_band_eV": 0.78, "below_conduction_band_eV": 0.62}]}, "structure": {"cell": {"a": 6.443, "b": 12.456, "c": 6.173}, "sites": [["Sr", "8j", 0.1912, 0.3594, 0], ["Zn", "4a", 0, 0, 0.25], ["P", "8j", 0.2089, 0.1109, 0]], "relaxed_in": "r²SCAN+rVV10", "starting_structure": "a calculated one from the Open Quantum Materials Database"}, "ground_state": {"method": "r²SCAN+rVV10", "program": "our DFT code", "energy_above_hull_meV_per_atom": 0, "magnetic_order": "none"}, "notes_on_the_results": {"notes": ["VASP then ran HSE06 on five of the defect's structures and on the perfect cell, with the atoms held. Those are the states that were stable in r²SCAN or might become so, and the hybrid hasn't tested any other charge. The valence-band top is the perfect cell's highest level, moved by r²SCAN's step from its k-point to the true top, and the gap of 1.4 eV is HSE06's by our DFT code.", "As the Fermi level rises through the gap, the defect's charge goes from +2 to 0, then −1. (+2/0) lies 0.14 eV above the valence-band top and 1.25 eV below the conduction-band bottom. It takes more than one electron at once (negative U), and there the charge +1 lies 0.29 eV higher. (0/−1) lies 0.78 eV above the valence-band top and 0.62 eV below the conduction-band bottom.", "Counting from the valence-band top, the study from r²SCAN+rVV10's energies, in the same gap, has (+2/0) at 0.08 eV; (0/−1) at 0.80 eV.", "At a charge of −1, it has 2 Zn at 2.10 Å and 5 Sr at 2.78 to 3.23 Å, where P had 2 Zn at 2.47 Å and 6 Sr at 3.10 to 3.36 Å (of which 1 Sr is now 3.56 Å away). At a charge of 0, with one unpaired electron and 74% of the atoms' spin on one C, it has 2 Zn at 2.12 Å and 6 Sr at 2.93 to 3.52 Å, where P had 2 Zn at 2.47 Å and 6 Sr at 3.10 to 3.36 Å. At a charge of +2, with one unpaired electron and 58% of the atoms' spin on one C, it has 1 P at 1.78 Å, 2 Zn at 1.93 Å and 2 Sr at 2.63 Å, where P had 2 Zn at 2.47 Å and 6 Sr at 3.10 to 3.36 Å (of which 4 Sr are now 4.60 to 5.37 Å away), and lies 2.3 Å off the site.", "That near the valence-band top, and at so high a charge, (+2/0) may not lie in the gap at all, given the error of the correction for the cell's size.", "At a charge of +2 it has moved so far that it is really an interstitial beside a vacancy. Only the nearest neighbours are listed, so longer bonds may be left out.", "The remaining notes are on the crystal's structure and ground state.", "At its size, the gap in r²SCAN+rVV10 is typically 20 to 40% too narrow, by our tests, and can be under half the real one."], "on_the_method": {"known_error": "Only two deep acceptors' levels were checked, which were 0.06 and 0.13 eV deeper than measured."}}, "run_times": {"this_property": ["Our DFT code, r²SCAN single point, 2 runs (10 atoms): 10 s (36 k-points) and 14 s (147 k-points) on 4 vCPUs (AMD EPYC).", "Our DFT code, r²SCAN single point with band energies, 2 runs (10 atoms, 36 k-points): 8 s (bands at 8 k-points) and 21 s (bands at 63 k-points) on 4 vCPUs (AMD EPYC).", "Our DFT code, HSE06 single point with band energies (10 atoms, 75 k-points, bands at 1 k-point): 2.1 min on 16 vCPUs (Intel Xeon).", "Our DFT code, r²SCAN single point with band energies (10 atoms, 75 k-points, bands at 4 k-points): 10 s on 4 vCPUs (Intel Xeon).", "Our DFT code, r²SCAN DFPT Γ-point phonons, permittivity and Born charges with their ground state (10 atoms, 96 k-points, further k-points of its own for the field's response): 40 s on 16 vCPUs (Intel Xeon).", "pydefect, finite-size charge corrections, 24 runs: 1 to 2 s each on 4 vCPUs, summing to 32 s.", "Its runs, timed or not, include those on the perfect crystal, and the semilocal search for the defect's structures."]}}